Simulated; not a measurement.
{"formula": "HgV2O2F8", "space_group": "P-1", "property": "relaxed structure and formation energy", "method": {"name": "r²SCAN+rVV10", "program": "dft", "known_error": "On layered crystals in our tests, it missed measured formation enthalpies by 0.08 eV per atom and volumes by 1.9% on average; but in 131 F-rich crystals, r²SCAN+rVV10, mostly without a U, made every volume smaller than the measured one, by 6% on average. Its competing phases and elements may have used any of our builds. Put on one zero, their energies agreed within 0.13 meV per atom in nine of ten, but about one magnetic run in fifty ended in another state."}, "notes": ["The values with spin–orbit coupling rest on a further run, with no atom moved. All the others leave it out.", "The hull is built from a list of measured and predicted phases of these elements, in the same method. Most of those were relaxed by a learned potential and then loosely by DFT, which in a few left the potential's cell as it was.", "In our tests the cohesive energies of 22 transition metals missed by 0.4 eV per atom on average, and a compound carries its elements' errors in proportion.", "A label such as F1 counts that element's sites, in the structure's order.", "Our list of phases has no other structure of this formula, so none was compared.", "In our tests on thirteen oxides of pentavalent V, the gap in r²SCAN was from 13% narrower than the measured one to 30% wider, and more often wider."], "caution": "Some of these results are doubtful; see the notes after them.", "structure": {"cell": {"a": 4.799, "b": 5.262, "c": 7.022, "alpha": 73.91, "beta": 73.34, "gamma": 87.93}, "sites": [["Hg", "1a", 0, 0, 0], ["V", "2i", 0.3522, 0.3468, 0.2581], ["O", "2i", 0.3918, 0.2758, 0.478], ["F", "2i", 0.0298, 0.1574, 0.2873], ["F", "2i", 0.1484, 0.6407, 0.2493], ["F", "2i", 0.3199, 0.4443, 0.9093], ["F", "2i", 0.4493, 0.9237, 0.8419]], "relaxed_in": "r²SCAN+rVV10", "before_relaxation": {"source": "a guess, made by putting other elements into another crystal's structure, and relaxing or resizing it with learned potentials", "space_group": "P-1", "cell": {"a": 5.295, "b": 5.455, "c": 7.755, "alpha": 73.4, "beta": 74.91, "gamma": 81.74}, "sites": [["Hg", "1a", 0, 0, 0], ["V", "2i", 0.3594, 0.3384, 0.2231], ["O", "2i", 0.3691, 0.2703, 0.4329], ["F", "2i", 0.0866, 0.1633, 0.2223], ["F", "2i", 0.133, 0.626, 0.2039], ["F", "2i", 0.3653, 0.4626, 0.8945], ["F", "2i", 0.4278, 0.9286, 0.8556]]}}, "values": {"formation_energy_eV_per_atom": -2.63, "energy_above_hull_meV_per_atom": 0, "cohesive_energy_eV_per_atom": 4.43, "band_gap_eV": 3.33, "gap_is_direct": true, "least_direct_gap_eV": 3.33, "density_g_per_cm3": 4.95, "volume_Å3_per_atom": 12.54, "magnetic_order": "none", "formation_energy_with_spin_orbit_eV_per_atom": -2.624, "band_gap_with_spin_orbit_eV": 3.23, "least_direct_gap_with_spin_orbit_eV": 3.23, "dimensions_of_bonding": 2, "is_polar": false, "nearest_neighbours_Å": {"V–O": 1.55, "V–F": 1.8, "Hg–F": 2.2}, "neighbours": {"Hg": "8 F at 2.20 to 2.66 Å", "V": "1 O at 1.55 Å and 5 F (4 at 1.80 to 1.87 and 1 at 2.41 Å)", "O": "1 V at 1.55 Å", "F1, F2 and F4": "1 V at 1.80 to 1.87 Å and 1 Hg at 2.20 to 2.44 Å (V–F–Hg 118 to 140°)", "F3": "2 V at 1.85 and 2.41 Å (106° apart) and 1 Hg at 2.66 Å"}, "shortest_distances_of_other_pairs_Å": {"V–V": 3.42, "Hg–V": 3.65}, "lowest_mixture_of_other_formulas": [{"formula": "VOF3", "space_group": "P-1", "share_of_atoms": 0.769, "formation_energy_eV_per_atom": -2.891, "structure_is_from": "our own calculations"}, {"formula": "HgF2", "space_group": "Pnma", "share_of_atoms": 0.231, "formation_energy_eV_per_atom": -1.662, "structure_is_from": "the Materials Project"}], "energy_above_that_mixture_meV_per_atom": -23}, "notes_on_the_results": {"notes": ["DFT reaches this structure both by itself and after a learned potential has taken the relaxation's first steps. No distortion of lower symmetry was looked for, except any that an order of spins or orbitals brings, so the crystal may be unstable against one.", "The crystal's relaxation moved far from the starting structure.", "Through its 8 F, Hg shares edges with 2 V, and corners with 6 V. Through its 1 O and 5 F, V shares edges with 1 Hg and 1 V, and corners with 3 Hg.", "The strongest bonds, judged by their lengths, form layers, and the shortest contact between those is O–O at 2.74 Å.", "The formation energy is relative to solid Hg, bcc V, O₂ molecules and F₂ molecules.", "The HgF₂ in the mixture lies 8 meV per atom below a measured form, which is in space group Fm-3m (COD 1010580).", "No moments survive from a start with parallel spins.", "The band gap is direct, at the zone-boundary point k = (0.5, −0.5, 0). Here k is in the reciprocal axes of the conventional cell."]}, "run_times": {"relaxation_and_ground_state": ["The learned potential PET-OMat, first guess at the structure, which DFT may not use (13 atoms): 13 s on 4 vCPUs (AMD EPYC).", "r²SCAN+rVV10 single point, 2 runs (13 atoms, spin-polarised): 8 s (48 k-points) and 9 s (60 k-points) on 16 vCPUs (AMD EPYC).", "r²SCAN+rVV10 single point (13 atoms, 48 k-points): 13 s on 4 vCPUs (AMD EPYC).", "r²SCAN+rVV10 relaxation, 5 runs (13 atoms): from 7 s (72 k-points, 2 steps) to 20 s (48 k-points, 13 steps) on 16 vCPUs (AMD EPYC), summing to 58 s.", "r²SCAN+rVV10 single point with band energies, 3 runs (13 atoms, 72 k-points): from 6 s (bands at 38 k-points) to 10 s (bands at 215 k-points) on 16 vCPUs (AMD EPYC), summing to 22 s.", "r²SCAN+rVV10+SOC single point with band energies (13 atoms, 48 k-points, bands at 13 k-points): 10 s on 16 vCPUs (AMD EPYC).", "Together these used 30 vCPU-minutes."]}}